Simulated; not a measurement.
{"formula": "K6AtCl5", "space_group": "C2/m", "property": "spin–orbit splittings at the band edges", "method": {"name": "r²SCAN with spin–orbit coupling", "program": "dft", "known_error": "In our tests on 11 semiconductors with no atom heavier than tellurium, r²SCAN's split-off energies were typically 5% under the measured ones (in Carrier and Wei, arXiv:cond-mat/0403409), while its gaps are usually too narrow, and its spin splittings have had only one test against measurement (Sakano et al., arXiv:1205.3005)."}, "notes": ["The bands, and so the gap, were made self-consistent with spin–orbit coupling, with no atom moved.", "The crystal has an inversion, which with time reversal keeps every level twofold, so no band's spins are split.", "The remaining notes are on the crystal's structure and ground state.", "Nearly all the compounds of At from which the hull is built are copies of like elements' compounds, so a missing competing phase is likelier than usual.", "Spin–orbit coupling, left out unless a result names it, is strong in At. In our r²SCAN tests it raised four astatides' formation energies by 0.2 eV per At atom, lowered KAtF₄'s by as much, and narrowed the astatides' gaps by up to 0.9 eV.", "The gap in r²SCAN+rVV10 is typically 20 to 30% too narrow, by our tests.", "With spin–orbit coupling a gap in r²SCAN+rVV10 is usually too narrow, so it needn't be nearer the real one than the gap without."], "structure": {"cell": {"a": 7.865, "b": 13.596, "c": 7.845, "beta": 109.67}, "sites": [["K", "4i", 0.2683, 0, 0.7374], ["K", "8j", 0.2336, 0.321, 0.74], ["At", "2a", 0, 0, 0], ["Cl", "2d", 0, 0.5, 0.5], ["Cl", "4g", 0, 0.333, 0], ["Cl", "4h", 0, 0.1613, 0.5]], "relaxed_in": "r²SCAN+rVV10", "starting_structure": "a guess, made by putting other elements into another crystal's structure, with its cell estimated from like compounds, by learned potentials and a fit to DFT's volumes"}, "values": {"r²SCAN_gap_without_the_coupling_eV": 4.68, "r²SCAN_gap_with_the_coupling_eV": 4.03, "valence_top_at": "Γ", "conduction_bottom_at": "Γ", "valence_spin_splitting_meV": 0, "valence_spin_splitting_coefficient_α_eV_Å": 0, "conduction_spin_splitting_meV": 0, "conduction_spin_splitting_coefficient_α_eV_Å": 0}, "ground_state": {"method": "r²SCAN+rVV10", "program": "dft", "energy_above_hull_meV_per_atom": 26, "magnetic_order": "none"}, "notes_on_the_results": {"notes": ["Without the coupling, the valence edge at Γ has three levels within 107 meV. With it, the second pair of levels there lies 69 meV lower than the first, and the third 1.79 eV lower. The closest fit to one threefold level has a split-off energy of 1.76 eV. That doesn't count as a value, since without the coupling another level lies 1.11 eV lower, and the coupling here may be strong enough to mingle the two.", "Without the coupling, the conduction edge isn't a threefold level that lies clear of the other bands, so it gets no split-off energy."]}, "run_times": {"this_property": ["r²SCAN single point, 2 runs (12 atoms): 11 s (3×3×3 k-mesh) and 32 s (96 k-points) on 4 vCPUs (Intel Xeon).", "r²SCAN single point with band energies (12 atoms, 3×3×3 k-mesh, bands at 80 k-points): 14 s on 16 vCPUs (Intel Xeon).", "r²SCAN single point with band energies (12 atoms, 3×3×3 k-mesh, bands at 5 k-points): 15 s on 4 vCPUs (Intel Xeon).", "r²SCAN+SOC single point with band energies (12 atoms, 3×3×3 k-mesh, with a search for the band edges over many further k-points): 5.2 min on 16 vCPUs (Intel Xeon).", "Together these used 91 vCPU-minutes."]}}